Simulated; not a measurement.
{"material": "amorphous SiO₂/largely crystalline HfO₂ with an oxide layer of Ho, at 3.6×10¹⁴ cations/cm²", "family": "thinner and thicker dipole layers between amorphous silica and largely crystalline hafnia", "design": {"dopant": "Ho", "codopant": null, "share": 50, "cations": 4}, "added_cations_1e14_per_cm2": {"Ho": 3.63}, "method": "Learned potentials made this structure. NEP89 quenched the two films, and PET-MAD relaxed them, and then, with every mass set to 25 u, melted the middle of the stack at 5000 K, held it at 3200 K for 4.5 ps, cooled it to 1400 K in 9 ps and then to 100 K, and relaxed it. r²SCAN in our DFT code at 500 eV (PAW, Γ point, dipole correction) then relaxed it for up to 12 steps, towards 0.12 eV/Å. Atoms tagged 0 stayed where the potentials put them, and those tagged 2 moved as one body. The undoped stacks' and crystalline oxides' values were calculated beforehand in our DFT code, with the same PAW files. A threshold shift is the vacuum step of a blank, which is the same stack with a layer of HfO₂, less this stack's. The learned potential is poor for open 4f shells, so it melted Y in place of Ho, and only the DFT relaxation tells the two apart. There Ho is trivalent, with its 4f electrons held in the core, so their levels are left out of the gap. The blank's layer has as many cations as this one. What HSE06 adds to the blank is taken from a blank with eight. No cell was tested for whether bonds still join the silica to the hafnia.", "check_against_measurements": "At this dose the method failed its check. With La, Al and Y, mean shifts from the blank were 0.165 V off, where predicting no shift gives 0.166, though the three came out in the measured order. From the stack with no layer, which wasn't the check's zero, they were 0.05 V off. The measured values were interpolated or scaled from other doses, and the other elements and quantities are unchecked at this one. No measured shift was compared for Ho.", "limits": "There is no silicon channel, gate metal or fixed charge, and the layer was put at the interface by hand. The potentials have no explicit long-range electrostatics. PET-MAD's energies favour large dipoles more than r²SCAN's do, so it probably exaggerates differences between layers. The slab's free faces can set its gap. The melt's height is fixed by an assumed volume for each oxide, which the added thickness mostly repeats.", "note": "This is one small glass. Its step scatters from glass to glass by 0.6 to 1.2 V, depending on the layer, so only the mean of many is a prediction. A state's shares are as our DFT code divides it among the atoms, and another division would give other shares.", "caution": "Some of these results are doubtful; see the notes after them.", "zero_of_the_shifts": "The blank only adds HfO₂ to HfO₂, which should shift nothing, yet its vacuum step lies 0.21 ± 0.05 V from that of the stack with no layer, for an unknown cause. So the zero of these shifts is unsure by about that much, and those from the blank were mostly more negative than the measured ones. This layer's mean shift is negative from the blank and positive from the stack with no layer, so the calculation doesn't show which way it moves a threshold.", "threshold_shift_of_all_cells_V": {"mean": -0.063, "standard_error": 0.062, "cells": 128, "mean_from_the_stack_with_no_layer": 0.15}, "r2SCAN": {"vacuum_step_hafnia_less_silica_eV": -2.173, "slab_gap_eV": 3.38, "highest_filled_state_shares": {"O": 0.96, "Si": 0.03, "Hf": 0.0, "Ho": 0.01}, "lowest_empty_state_shares": {"O": 0.41, "Si": 0.0, "Hf": 0.58, "Ho": 0.01}, "threshold_shift_V": 0.797, "largest_force_left_eV_per_angstrom": 0.055, "dopants": {"Ho": {"effective_coordination_number": 4.73, "oxygen_bond_angstrom": 2.217, "share_of_its_oxygens_on_Si": 0.53, "share_of_its_oxygens_on_Hf": 0.6}}, "Si_O_Si_bridges": 41, "oxygens_on_one_Si": 14, "O_O_bonds": 0}, "structure_from_the_learned_potentials": {"cell_angstrom": [10.5, 10.5, 28.0], "elements": "O O O O Si O O Si O O O Si O O Si O O Si O O O O O O O O O O Si O Si O Si O O Si O Si O O O O Si O Si O O Si O O Si Si Si O O Si O O O O O Si Si O Si Si O Si Si Si O O O O O O O O O O Hf Hf Hf Hf Hf O Hf O O Hf Hf O O O O O O O O Hf O O O Hf Hf O Hf O O Hf Hf O Hf O O Hf O O O O O O Hf O O Hf Hf Hf O O Hf Hf Hf O Hf O O O O O O O O O O O O Ho Ho O Ho O Ho O", "tags": "0100001010110000100011001011011001110111011010101010100011111110001101102121212122212111221212222211221212211112222121111221121121112222111112211111111111", "positions_angstrom": [[1.927, 1.31, 7.763], [5.424, 9.24, 12.188], [3.949, 4.829, 5.992], [0.362, 1.265, 5.642], [1.901, 1.433, 6.13], [4.692, 8.739, 5.508], [5.277, 2.849, 10.247], [2.369, 4.428, 6.122], [1.475, 1.132, 12.068], [0.579, 6.617, 7.566], [0.834, 6.381, 11.964], [2.13, 6.546, 12.907], [9.398, 4.539, 7.343], [5.057, 4.369, 8.192], [8.849, 8.543, 6.188], [2.846, 0.21, 5.616], [7.987, 7.858, 12.759], [0.757, 1.27, 8.879], [10.086, 7.746, 5.466], [2.122, 8.178, 5.987], [6.98, 0.858, 11.893], [9.721, 5.388, 14.131], [7.41, 8.107, 5.555], [7.438, 3.297, 8.568], [0.373, 3.484, 12.487], [5.612, 6.641, 6.801], [4.467, 7.967, 9.739], [1.853, 7.354, 9.84], [5.364, 5.053, 6.762], [8.356, 3.098, 13.111], [1.324, 2.642, 11.47], [6.166, 9.104, 7.626], [8.04, 3.655, 7.091], [1.027, 10.435, 9.764], [0.231, 5.208, 9.685], [8.542, 8.374, 9.348], [9.86, 1.13, 8.075], [7.694, 1.589, 13.245], [2.803, 3.271, 11.331], [0.702, 2.489, 9.956], [2.357, 2.89, 5.568], [8.66, 9.806, 10.116], [6.215, 2.286, 15.874], [6.804, 4.389, 6.28], [1.351, 10.2, 11.334], [1.598, 4.3, 7.577], [4.898, 3.744, 12.79], [5.981, 8.136, 6.318], [4.392, 1.21, 11.943], [1.528, 5.65, 5.367], [4.371, 2.833, 11.607], [9.491, 1.085, 6.488], [6.123, 3.944, 9.387], [8.904, 10.156, 6.036], [3.611, 9.394, 7.814], [0.962, 7.053, 6.048], [6.143, 2.708, 18.896], [0.255, 9.314, 12.09], [7.121, 7.807, 9.751], [9.678, 7.508, 10.185], [6.488, 5.141, 10.37], [5.519, 0.172, 11.41], [3.112, 7.951, 10.626], [8.875, 8.168, 7.762], [4.966, 9.235, 8.705], [0.256, 5.11, 8.081], [3.441, 6.945, 11.943], [9.777, 3.768, 13.656], [3.306, 9.262, 6.214], [0.488, 6.642, 10.4], [5.357, 10.389, 9.791], [8.444, 2.309, 6.268], [2.572, 6.487, 22.571], [2.597, 2.373, 18.255], [2.568, 1.238, 22.574], [4.365, 8.375, 18.071], [6.07, 8.927, 22.63], [5.229, 3.507, 15.889], [4.317, 1.277, 20.62], [7.838, 0.005, 17.008], [9.57, 5.116, 21.099], [4.32, 2.531, 22.204], [0.821, 7.779, 22.201], [9.326, 3.899, 16.744], [7.819, 7.78, 22.201], [8.838, 0.477, 13.468], [0.723, 6.278, 18.47], [9.509, 0.062, 18.99], [7.819, 1.28, 20.619], [0.82, 2.529, 22.202], [0.931, 1.317, 18.504], [2.57, 8.928, 22.633], [9.755, 2.483, 18.142], [0.822, 4.001, 20.813], [0.816, 1.279, 20.618], [2.57, 3.679, 22.631], [9.569, 6.484, 22.572], [7.817, 6.53, 20.617], [7.614, 2.652, 16.69], [2.583, 9.225, 17.286], [6.068, 6.486, 22.571], [9.57, 3.675, 22.625], [1.96, 7.745, 14.025], [2.572, 10.366, 21.104], [8.808, 9.526, 12.084], [6.07, 1.238, 22.574], [6.07, 5.116, 21.1], [8.073, 5.515, 16.628], [9.534, 5.155, 18.923], [7.893, 6.434, 18.433], [4.531, 1.733, 18.597], [7.82, 9.253, 20.814], [6.07, 10.366, 21.104], [9.57, 8.924, 22.625], [6.07, 3.678, 22.628], [7.761, 1.447, 18.474], [4.318, 6.528, 20.614], [10.035, 3.073, 15.108], [9.709, 7.706, 18.511], [4.255, 6.178, 16.366], [6.089, 5.634, 18.902], [4.32, 4.001, 20.814], [4.32, 7.778, 22.201], [7.321, 8.08, 17.49], [0.75, 10.299, 17.062], [7.82, 2.531, 22.202], [5.879, 9.523, 16.995], [9.398, 9.261, 17.281], [4.32, 9.251, 20.815], [2.569, 5.556, 18.935], [0.587, 6.599, 15.203], [4.327, 6.367, 18.25], [9.572, 10.366, 21.102], [0.824, 9.252, 20.815], [2.57, 5.116, 21.101], [7.819, 4.002, 20.812], [6.017, 0.091, 18.956], [0.462, 5.238, 16.709], [6.596, 1.637, 14.44], [9.658, 7.956, 15.603], [1.552, 7.531, 17.024], [9.57, 1.234, 22.574], [0.819, 6.527, 20.617], [6.282, 8.855, 15.177], [5.627, 6.612, 13.771], [2.76, 9.359, 11.342], [2.23, 5.332, 13.963], [4.462, 8.531, 14.033], [6.225, 6.941, 11.421], [5.407, 1.114, 16.751], [4.399, 4.892, 14.537], [2.592, 10.407, 18.944], [7.582, 7.12, 14.813], [3.837, 9.656, 15.886]]}, "structure_after_r2SCAN": {"cell_angstrom": [10.5, 10.5, 28.0], "elements": "O O O O Si O O Si O O O Si O O Si O O Si O O O O O O O O O O Si O Si O Si O O Si O Si O O O O Si O Si O O Si O O Si Si Si O O Si O O O O O Si Si O Si Si O Si Si Si O O O O O O O O O O Hf Hf Hf Hf Hf O Hf O O Hf Hf O O O O O O O O Hf O O O Hf Hf O Hf O O Hf Hf O Hf O O Hf O O O O O O Hf O O Hf Hf Hf O O Hf Hf Hf O Hf O O O O O O O O O O O O Ho Ho O Ho O Ho O", "tags": "0100001010110000100011001011011001110111011010101010100011111110001101102121212122212111221212222211221212211112222121111221121121112222111112211111111111", "positions_angstrom": [[1.927, 1.31, 7.763], [5.462, 9.137, 12.148], [3.949, 4.829, 5.992], [0.362, 1.265, 5.642], [1.901, 1.433, 6.13], [4.692, 8.739, 5.508], [5.266, 2.734, 10.149], [2.369, 4.428, 6.122], [1.521, 1.073, 12.034], [0.579, 6.617, 7.566], [0.894, 6.361, 11.938], [2.238, 6.44, 12.816], [9.398, 4.539, 7.343], [5.057, 4.369, 8.192], [8.849, 8.543, 6.188], [2.846, 0.21, 5.616], [8.028, 7.678, 12.64], [0.757, 1.27, 8.879], [10.086, 7.746, 5.466], [2.122, 8.178, 5.987], [6.982, 0.783, 11.776], [9.702, 5.229, 13.968], [7.41, 8.107, 5.555], [7.438, 3.297, 8.568], [0.426, 3.432, 12.401], [5.612, 6.641, 6.801], [4.508, 7.925, 9.683], [1.895, 7.284, 9.791], [5.364, 5.053, 6.762], [8.372, 2.968, 12.92], [1.384, 2.578, 11.428], [6.166, 9.104, 7.626], [8.04, 3.655, 7.091], [1.021, 10.416, 9.744], [0.216, 5.194, 9.684], [8.564, 8.348, 9.329], [9.86, 1.13, 8.075], [7.719, 1.467, 13.096], [2.861, 3.202, 11.296], [0.727, 2.483, 9.939], [2.357, 2.89, 5.568], [8.669, 9.779, 10.095], [6.239, 2.069, 15.74], [6.804, 4.389, 6.28], [1.386, 10.145, 11.296], [1.598, 4.3, 7.577], [5.023, 3.576, 12.7], [5.981, 8.136, 6.318], [4.392, 1.104, 11.911], [1.528, 5.65, 5.367], [4.414, 2.708, 11.531], [9.491, 1.085, 6.488], [6.11, 3.879, 9.362], [8.904, 10.156, 6.036], [3.611, 9.394, 7.814], [0.962, 7.053, 6.048], [6.216, 2.349, 18.737], [0.318, 9.241, 12.071], [7.168, 7.732, 9.726], [9.728, 7.526, 10.19], [6.479, 5.028, 10.393], [5.53, 0.08, 11.392], [3.154, 7.898, 10.559], [8.875, 8.168, 7.762], [4.966, 9.235, 8.705], [0.256, 5.11, 8.081], [3.522, 6.871, 11.851], [9.768, 3.625, 13.506], [3.306, 9.262, 6.214], [0.518, 6.622, 10.377], [5.357, 10.362, 9.781], [8.444, 2.309, 6.268], [2.667, 6.073, 22.334], [2.663, 2.025, 18.052], [2.663, 0.824, 22.336], [4.438, 8.048, 17.917], [6.164, 8.513, 22.392], [5.215, 3.264, 15.814], [4.412, 0.863, 20.382], [7.938, -0.295, 16.789], [9.665, 4.702, 20.862], [4.415, 2.116, 21.966], [0.916, 7.365, 21.964], [9.376, 3.602, 16.605], [7.914, 7.366, 21.964], [8.849, 0.35, 13.356], [0.819, 5.91, 18.24], [9.605, -0.314, 18.775], [7.914, 0.866, 20.381], [0.915, 2.115, 21.965], [1.02, 0.947, 18.269], [2.665, 8.514, 22.396], [9.836, 2.108, 17.932], [0.916, 3.587, 20.576], [0.911, 0.864, 20.38], [2.665, 3.264, 22.394], [9.664, 6.07, 22.334], [7.912, 6.115, 20.379], [7.653, 2.398, 16.545], [2.683, 8.877, 17.067], [6.163, 6.072, 22.334], [9.665, 3.261, 22.387], [2.103, 7.589, 13.982], [2.667, 9.952, 20.867], [8.866, 9.37, 12.02], [6.164, 0.823, 22.336], [6.165, 4.702, 20.863], [8.137, 5.217, 16.421], [9.615, 4.77, 18.676], [7.98, 6.113, 18.215], [4.604, 1.395, 18.393], [7.914, 8.838, 20.576], [6.165, 9.952, 20.866], [9.665, 8.51, 22.387], [6.165, 3.264, 22.391], [7.85, 1.111, 18.259], [4.413, 6.113, 20.377], [10.034, 2.868, 14.92], [9.807, 7.332, 18.292], [4.342, 6.022, 16.142], [6.175, 5.294, 18.659], [4.414, 3.586, 20.577], [4.414, 7.364, 21.964], [7.428, 7.795, 17.344], [0.848, 9.94, 16.844], [7.915, 2.116, 21.965], [5.968, 9.209, 16.82], [9.469, 8.924, 17.088], [4.415, 8.836, 20.577], [2.668, 5.181, 18.696], [0.655, 6.349, 15.029], [4.414, 6.039, 18.04], [9.666, 9.952, 20.864], [0.919, 8.838, 20.578], [2.665, 4.701, 20.864], [7.914, 3.588, 20.575], [6.113, -0.266, 18.74], [0.519, 4.936, 16.469], [6.62, 1.51, 14.283], [9.723, 7.69, 15.403], [1.639, 7.188, 16.844], [9.665, 0.82, 22.337], [0.914, 6.113, 20.38], [6.409, 8.543, 15.022], [5.706, 6.362, 13.625], [2.794, 9.299, 11.27], [2.325, 5.171, 13.806], [4.578, 8.267, 13.928], [6.248, 6.84, 11.346], [5.511, 0.824, 16.572], [4.466, 4.669, 14.409], [2.679, 10.041, 18.719], [7.683, 6.817, 14.601], [3.983, 9.379, 15.744]]}, "notes_on_the_results": {"known_limit": "Where our DFT code holds a lanthanide's 4f shell in the core, it uses pslibrary's PAW files with an added f projector. That projector was set by agreement with VASP, so a repeat in VASP isn't wholly independent. "}, "run_times": ["melt and quench of 2 cells with the learned potential PET-MAD, 64 runs (154 atoms): 1,901 to 5,498 s each on 4 vCPUs (AMD EPYC, Intel Xeon).", "r²SCAN relaxation in our DFT code, 128 runs (154 atoms): 103 to 530 s each on 16 vCPUs (AMD EPYC, Intel Xeon).", "HSE06 single point in our DFT code, 4 runs (154 atoms): 610 to 1,066 s each on 16 vCPUs (AMD EPYC, Intel Xeon)."]}